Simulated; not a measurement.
{"formula": "Hg6Si2O7", "space_group": "C2/m", "property": "point defect", "of": {"defect": "F on O's site", "site": ["O", "8j", 0.1937, 0.1766, 0.262]}, "method": {"name": "r²SCAN supercell at one k-point, searched from several starting structures in PBEsol, relaxed in VASP, given its energies by single points in our DFT code, corrected for its size, and set against HSE06's band edges", "program": "VASP 6.6.1 for the supercells' structures, with our DFT code for their energies, our DFT code for the band edges and the permittivity, and pydefect 0.10.1 for the correction", "known_error": "Twenty donors' levels were 0.15 eV from measured ones on average, but the seven deeper than 0.1 eV were 0.4 off and the worst 1.4; formation energies were 0.5 eV off for Schottky and Frenkel pairs, nearly all in halides, and a like calculation of neutral oxygen vacancies was 0.8 eV off. All those tests but the oxygen vacancies' had VASP's energies for the supercells, and not our DFT code's. The cells weren't relaxed again in our DFT code, which would usually change the energies only slightly."}, "notes": ["Charges from +1 to −1 were calculated, in a supercell of 60 atoms whose images lie 9.8 Å apart. There, at one mean-value k-point, away from Γ, VASP relaxed twelve defect structures with PBEsol, and then, with r²SCAN, the best at each charge that the defect held. A relaxation stops, often at its first step in the second functional, once it is predicted to gain under 4 meV more in the first or 8 meV in the second, and that gain is counted. One that runs out of steps may have up to 50 meV left. The size correction (after Kumagai and Oba) uses a static permittivity of 10.2 to 12.5 by axis. Of three sites it is on the one that is lowest at a charge of +1, by 0.07 and 1.22 eV in PBEsol. Its other charges were started only there, and on another site its levels may differ.", "Only the nearest neighbours are listed, so longer bonds may be left out.", "The remaining notes are on the crystal's structure and ground state.", "The gap in r²SCAN is typically 20 to 30% too narrow, by our tests."], "caution": "Some of these results are doubtful; see the notes after them.", "structure": {"cell": {"a": 11.818, "b": 7.634, "c": 6.1, "beta": 111.57}, "sites": [["Hg", "4i", 0.3853, 0, 0.9528], ["Hg", "8j", 0.116, 0.26, 0.5831], ["Si", "4i", 0.1474, 0, 0.1031], ["O", "2a", 0, 0, 0], ["O", "4i", 0.1944, 0, 0.8805], ["O", "8j", 0.1937, 0.1766, 0.262]], "relaxed_in": "r²SCAN", "starting_structure": "a measured one from the Crystallography Open Database"}, "values": {"host_band_gap_eV": 2.36, "stable_charges": null, "transition_levels": [{"charges": "+1/0", "above_valence_band_eV": null, "below_conduction_band_eV": null}, {"charges": "0/-1", "above_valence_band_eV": null, "below_conduction_band_eV": null}], "formation_energy_with_fermi_level_at_valence_band_top_eV": {"+1": -0.66, "0": null, "-1": 3.48}, "formation_energy_with_fermi_level_in_mid_gap_eV": null, "growth_for_these_energies": {"chemical_potentials_from_elements_at_0_K_eV": {"F": -2.72, "O": -0.99}, "in_equilibrium_with": ["elemental Hg", "solid SiO₂ from the Materials Project", "solid HgF from the Materials Project"]}, "unpaired_electrons": {"+1": 0, "0": 1, "-1": 0}}, "ground_state": {"method": "r²SCAN", "program": "our DFT code", "energy_above_hull_meV_per_atom": 0, "magnetic_order": "none"}, "notes_on_the_results": {"notes": ["Aligned by the mean electrostatic potential, HSE06's valence-band top lies 0.31 eV below r²SCAN's, and its conduction-band bottom 0.22 eV above r²SCAN's, whose gap is 1.83 eV with the supercell's settings. These values leave out spin–orbit coupling, which hardly changes the ground state's gap. Unless it is said below, a deep level stays put while those edges move, so its depth changes by that edge's shift.", "The formation energies and levels are from single points in our DFT code with r²SCAN, at the same k-point, on the structures that VASP relaxed: the perfect cell's and the defect's at charges of +1, 0 and −1, and also as the trapped electron distorts it. The elements' energies are our DFT code's too, as the chemical potentials are. The structures, the spins, the orbitals that decide which states count and the relaxation that follows a capture are VASP's. So are r²SCAN's own gap and band edges above.", "At a charge of +1, it has 1 Si at 1.64 Å, where O had 1 Si at 1.63 Å. At a charge of −1, it has 1 Si at 1.64 Å, where O had 1 Si at 1.63 Å, and lies 0.7 Å off the site. At a charge of 0 the defect has the localised electron. It is shared by two Hg that were already bonded, and hold 22% and 20% of its orbital. Their bond lengthens from 2.53 to 2.65 Å. The first Hg's 2 bonds to O, of 2.37 Å, lengthen by between 0.13 and 0.21 Å.", "By these energies the crystal can't form from O₂ at 1000 K and 1 bar (−1.10 eV for O), so the growth that needs the least of that gas is taken, whether or not it is the best.", "The following capture's numbers are only for information, and aren't settled, since the energy of one of its two charges isn't. At a charge of 0 the defect can capture a hole from the valence-band top, which frees 2.02 eV. The atoms then move, by 11.1 amu^½ Å in mass-weighted distance, and give 0.89 eV to phonons, so the emission peaks at 1.13 eV. Of that relaxation, 0.15 eV is the correction for the cell's size, mostly for the ions' polarisation beyond it. The motion and its forces are only those within the cell. By the forces that set off that motion, the phonons' mean energy is 28 meV, and so the Huang–Rhys factor is 31. That makes the band 0.37 eV wide at half its height in the cold, and 0.53 eV at 300 K. The two states' parabolas cross 0.36 eV up, which is the classical barrier to capture without light. Any error in HSE06's gap passes into these energies.", "At a charge of −1 the extra electrons spread widely from each of the search's usual starting structures that settled in PBEsol, whose conduction band lies too low. So three distorted starting structures were relaxed again at a k-point where that band lies 0.34 eV higher. The lowest structure that kept those electrons localised was relaxed in r²SCAN at the usual k-point, and kept them there too.", "At a charge of 0 the electron is loosely trapped. In our tests such ones came out up to 1.1 eV deeper than in HSE06, so that charge's energy and levels aren't settled. That charge may be the lowest in mid-gap, so the energy there isn't settled.", "These numbers aren't settled, and are only for information. The charges that came out stable are +1, 0 and −1. With the Fermi level at the valence-band top, the formation energy came out at 1.36 eV at a charge of 0. A localised carrier's energy is from an orbital of the distorted cell without it, and moves with its band edge from r²SCAN to HSE06. Counted from the valence-band top, the runs put the level (+1/0) at 2.02 eV and the level (0/−1) at 2.13 eV. In mid-gap the formation energy came out at 0.52 eV.", "With the Fermi level less than 0.66 eV above the valence-band top its energy is below zero, so it would form until it had pushed the Fermi level back."]}, "run_times": {"this_property": ["Our DFT code, r²SCAN single point, 7 runs: from 9 s (15 atoms, 36 k-points) to 98 s (60 atoms, 1 k-point, spin-polarised) on 4 vCPUs, summing to 5.2 min.", "Our DFT code, HSE06 single point with band energies (15 atoms, 36 k-points, bands at 4 k-points): 2.0 min on 16 vCPUs (Intel Xeon).", "Our DFT code, r²SCAN single point with band energies (15 atoms, 75 k-points, bands at 4 k-points): 19 s on 4 vCPUs (Intel Xeon).", "Our DFT code, r²SCAN DFPT Γ-point phonons, permittivity and Born charges with their ground state (15 atoms, 60 k-points, further k-points of its own for the field's response): 45 s on 16 vCPUs (AMD EPYC).", "pydefect, finite-size charge corrections, 16 runs: 2 to 4 s each on 4 vCPUs, summing to 45 s.", "Our DFT code, r²SCAN single point with band energies (15 atoms, 75 k-points, bands at 14 k-points): 33 s on 4 vCPUs (Intel Xeon).", "Its runs, timed or not, include those on the perfect crystal, and any on an element, but not those behind its hull of competing phases."]}}